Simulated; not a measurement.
{"formula": "Tl2CaPaTe4", "space_group": "P2/m", "property": "orbital make-up of the electronic states", "method": {"name": "r²SCAN+rVV10, with Löwdin's projections of the states", "program": "our DFT code", "known_error": "In our tests on 61 crystals, our DFT code and VASP agreed within 0.05 eV on a centre and 1 point on a share nine times in ten, but another choice of orbitals often changes a share by 10 to 60% of itself, and typically moves a centre by 0.1 eV, or by 0.3 for an early metal's d and 0.7 for a metal's p."}, "notes": ["Our DFT code projects the states on free atoms' orbitals, made orthogonal by Löwdin's method, and our own script averages over energy, so counts and shares are approximate.", "A shell's centre is the mean energy of the middle 80% of its filled states, over all its element's atoms, and its marks are the means around their 10% and 90% points. Its count includes its share of the bonds, so a formally empty shell has one too.", "In reality the 5f states of Pa are much changed by spin–orbit coupling and by correlation, which are left out, so their figures are only a rough guide.", "The shares of the highest filled and the lowest empty state are means over any states that are degenerate with them. Those within 0.3 eV can differ, since a flatter band nearby can outweigh that state.", "The rest of the states lies in shells that aren't named, such as most elements' outer s, or in no orbital, as between the atoms. Most metals' empty p shells aren't projected on, so their neighbours' counts and shares take in part of that weight.", "The empty d shell of Ca is projected on for the shares, and not for the counts.", "The d shells of Ca and Pa are wide enough to take in part of the neighbours' states, so their weight in the filled states can be too high.", "These states are calculated without spin–orbit coupling, which would split Te 5p and Tl 6p, and could mix or swap the make-up of the band edges.", "The remaining notes are on the crystal's structure and ground state.", "Few compounds of Pa have been made, so a missing competing phase is likelier than usual.", "A partly filled 5f shell has several states in r²SCAN, and a calculation can end in one that is up to 0.1 eV per atom above the lowest, with another gap and another ranking of the magnetic orders.", "With spin–orbit coupling a gap in r²SCAN+rVV10 is usually too narrow, so it needn't be nearer the real one than the gap without.", "r²SCAN+rVV10 can choose the wrong magnetic order, or give one to a crystal that really has none."], "caution": "The crystal's structure or ground state is in some doubt; see the notes after the results.", "values": {"filled_shells": {"Tl 6s": {"electrons_per_atom": 1.9, "centre_eV": -5.64, "lower_mark_eV": -6.8, "upper_mark_eV": -1.9}, "Tl 6p": {"electrons_per_atom": 1.0, "centre_eV": null, "lower_mark_eV": null, "upper_mark_eV": -2.3}, "Pa 6d": {"electrons_per_atom": 2.6, "centre_eV": null, "lower_mark_eV": null, "upper_mark_eV": -2.0}, "Pa 5f": {"electrons_per_atom": 1.8, "centre_eV": -1.3, "lower_mark_eV": -3.0, "upper_mark_eV": -0.3}, "Te 5s": {"electrons_per_atom": 1.7, "centre_eV": -11.38, "lower_mark_eV": -12.1, "upper_mark_eV": -10.0}, "Te 5p": {"electrons_per_atom": 4.6, "centre_eV": -2.86, "lower_mark_eV": -4.6, "upper_mark_eV": -1.8}}, "shares_within_0.3_eV_of_the_valence_band_top_percent": {"Pa 5f": 78, "Pa 6d": 9, "Te 5p": 8, "Tl 6p": 1, "Ca 3d": 1, "the rest": 1}, "shares_within_0.3_eV_of_the_conduction_band_bottom_percent": {"Pa 5f": 85, "Te 5p": 4, "Pa 6d": 4, "Tl 6p": 2, "Ca 3d": 2, "the rest": 1}, "shares_of_the_highest_filled_state_percent": {"Pa 5f": 88, "Te 5p": 10, "Ca 3d": 1, "Tl 6p": 1, "the rest": 1}, "shares_of_the_lowest_empty_state_percent": {"Pa 5f": 81, "Ca 3d": 6, "Tl 6p": 5, "Pa 6d": 3, "Te 5p": 3, "the rest": 2}}, "structure": {"cell": {"a": 7.757, "b": 4.463, "c": 8.484, "beta": 107.36}, "sites": [["Tl", "1a", 0, 0, 0], ["Tl", "1e", 0.5, 0.5, 0], ["Ca", "1f", 0, 0.5, 0.5], ["Pa", "1g", 0.5, 0, 0.5], ["Te", "2m", 0.25, 0, 0.7176], ["Te", "2n", 0.2665, 0.5, 0.2803]], "relaxed_in": "r²SCAN+rVV10", "starting_structure": "a calculated one from the Alexandria database"}, "ground_state": {"method": "r²SCAN+rVV10", "program": "our DFT code", "energy_above_hull_meV_per_atom": 22, "magnetic_order": "antiferromagnetic", "kind_of_order_is_decided_in_this_method": false}, "notes_on_the_results": {"notes": ["Part of Tl 6p lies far down, among the s bands, which pull its lower mark down to −11.5 eV, and can pull its centre too, which comes out at −4.73 eV, so neither is given as a value.", "Part of Pa 6d lies far down, among the s bands, which pull its lower mark down to −11.0 eV, and can pull its centre too, which comes out at −4.04 eV, so neither is given as a value.", "Energies are from the valence-band top, and states are counted down to −12 eV, or −17 for Tl 6s, Tl 6p, Pa 6d, Te 5s and Te 5p. A shell may have gaps between its marks, so its centre is a mean and needn't be a level. Weight in a distant band can pull a mark far out, and the centre too.", "The remaining notes are on the crystal's structure and ground state.", "The ground state's moments on protactinium are the spins alone, without the orbital moments that spin–orbit coupling brings. The real moments on protactinium, and their order, may be quite different, or they may vanish.", "The magnetic order is undecided, since the lowest states are too close to rank with confidence.", "In r²SCAN+rVV10, a gap as narrow as this crystal's is often half the real one, or less."]}, "run_times": {"this_property": ["Our DFT code, r²SCAN+rVV10 single point with density of states, 4 runs (16 atoms, 364-point k-mesh for the density of states, spin-polarised): from 4.2 min to 7.7 min (both of those: 135 k-points) on 16 vCPUs, summing to 25 min.", "Of these, the runs added for the analysis of the shells (methods run: r²SCAN+rVV10) used 3.0 vCPU-hours.", "Of these, the runs added for the analysis of the band edges (methods run: r²SCAN+rVV10) used 3.7 vCPU-hours.", "A calculation may also rest on runs that weren't added for it."]}}